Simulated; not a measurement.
{"material": "P6₃/mmc Be(10-11) on P6₃/mmc Co(0001)", "family": "joints between two conductors", "design": {"substrate": "Co", "film": "Be", "fit": 1}, "method": "One abrupt interface between two stoichiometric slabs in vacuum, at 0 K, with the film strained to the substrate. Indices are on the axes of each space group's standard setting. Each crystal was relaxed beforehand in r²SCAN+rVV10 in VASP. The learned potential PET-MAD ranked its faces and endings, and with D3 chose the arrangement, and but for magnetic metals and some other magnets set the film's thinning and inner displacements and each slab's far face, which DFT holds as they are. r²SCAN+rVV10 in our DFT code (PAW, 480 eV, dipole correction) relaxed up to 6 Å on each side of the interface, and the same atoms of each slab alone, for up to three pairs of endings. The values are those of the pair with the highest work of separation less the cost of its two cuts, which is the potential's less what the bare slabs gain in DFT.", "check_against_measurements": {"summary": "The works were compared with published values for 30 pairs. The 6 pairs of solid elements, whose values rest on estimated surface energies, were 0.27 J/m² off (root mean square), but the 24 of a metal on a carbide, nitride or boride, mostly measured as liquid drops and then raised by 28% (the median by which the solid metals' calculated surface energies exceed their liquids' measured surface tensions), were 1.3 J/m² too high on average, and their differences hardly beat predicting none (1.15 against 1.26 J/m²). The work functions of 41 faces, nearly all of elements, were 0.31 eV off, and 0.11 eV too low on average. Works between other compounds, and the distance, are unchecked. About a fifth of the library was added after this comparison: most of its magnets, ordered alloys and semimetals, every crystal of over 24 atoms, and those with Pr, Nd or a noble gas.", "properties": {"work of separation": {"bar": "missed, with an error in a change of 1.18 J/m², against a bar of 0.45 and 1.44 for predicting no change", "least_change_taken_as_resolved": "1.45 J/m²"}, "contact potential": {"bar": "missed, with an error in a change of 0.41 eV, against a bar of 0.30 and 0.82 for predicting no change", "least_change_taken_as_resolved": "0.45 eV"}}}, "warnings": ["Nothing tests how far the two crystals would react in time, or whether this interface could be grown. Other faces, endings or oxygen contents can give very different values."], "substrate": {"formula": "Co", "space_group": "P6_3/mmc", "lattice_lengths_A": [2.466, 2.466, 4.003], "face": "(0001)", "cells_in_the_ending": 1, "outer_planes_before_relaxing": "Co, Co at 2.0 Å", "bare_work_function_eV": 5.06}, "film": {"formula": "Be", "space_group": "P6_3/mmc", "lattice_lengths_A": [2.261, 2.261, 3.574], "face": "(10-11)", "cells_in_the_ending": 1, "outer_planes_before_relaxing": "Be₂, Be₂ at 1.9 Å", "note": "The lattice lengths are the unstrained crystal's, and the bare levels the strained film's.", "bare_work_function_eV": 5.16}, "fit": "4 cells of Be(10-11) on 7 of Co(0001), with [11-2-3] along [1-100], in 36.9 Å² and 90 atoms; the film is strained by +2.0% and −2.0% in the plane and +0.3% along its normal", "values": {"work_of_separation_J_per_m2": 4.44, "shortest_distance_across_A": 2.13, "contact_potential_eV": 0.1}, "standard_errors": {}, "definitions": {"work_of_separation_J_per_m2": "The energy to part the interface into two relaxed slabs, with the film still strained.", "shortest_distance_across_A": "The shortest distance between an atom of the substrate and one of the film.", "contact_potential_eV": "The film's work function less the substrate's, on the bare faces that join."}, "search": ["the learned potential PET-MAD, with D3's dispersion, relaxed 32 placings, and has a work of separation of 5.62 J/m² for this one", "Co ends, before relaxing and in one cell of its face, in Co, Co at 2.0 Å", "Be ends, before relaxing and in one cell of its face, in Be₂, Be₂ at 1.9 Å", "the potential has no spin, and was given Ni in place of Co", "in the search, ferromagnetic Co kept its bulk's structure throughout"], "other_endings": [], "bonding": "shortest distance across 2.13 Å (Be–Co, the film's atom first); contacts within 1.17 times their covalent radii and 0.7 Å of both atoms' shortest: Be–Co 54.2 per nm² at 2.13–2.58 Å", "structure": {"cell_A": [[0.0, 4.272, 0.0], [-8.632, -2.136, 0.0], [0.0, 0.0, 33.6]], "symbols": "Co Co Co Co Co Co Co Co Co Co Co Co Co Co Co Co Co Co Co Co Co Co Co Co Co Co Co Co Co Co Co Co Co Co Co Co Co Co Co Co Co Co Be Be Be Be Be Be Be Be Be Be Be Be Be Be Be Be Be Be Be Be Be Be Be Be Be Be Be Be Be Be Be Be Be Be Be Be Be Be Be Be Be Be Be Be Be Be Be Be", "substrate_atoms": 42, "positions_from_the_learned_potential_A": [[-7.4, 1.42, 6.56], [-6.17, 0.71, 8.56], [-7.4, 1.42, 10.56], [-6.17, 0.71, 12.56], [-7.4, 1.42, 14.57], [-6.17, 0.71, 16.57], [-4.93, 1.42, 6.56], [-3.7, 0.71, 8.56], [-4.93, 1.42, 10.56], [-3.7, 0.71, 12.56], [-4.93, 1.42, 14.57], [-3.7, 0.71, 16.57], [-6.17, -0.71, 6.56], [-4.93, 2.85, 8.56], [-6.17, -0.71, 10.56], [-4.93, 2.85, 12.56], [-6.17, -0.71, 14.57], [-4.93, 2.85, 16.57], [-2.47, 1.42, 6.56], [-1.23, 0.71, 8.56], [-2.47, 1.42, 10.56], [-1.23, 0.71, 12.56], [-2.47, 1.42, 14.57], [-1.23, 0.71, 16.57], [-3.7, -0.71, 6.56], [-2.47, 2.85, 8.56], [-3.7, -0.71, 10.56], [-2.47, 2.85, 12.56], [-3.7, -0.71, 14.57], [-2.47, 2.85, 16.57], [-0.0, 1.42, 6.56], [-7.4, -1.42, 8.56], [-0.0, 1.42, 10.56], [-7.4, -1.42, 12.56], [-0.0, 1.42, 14.57], [-7.4, -1.42, 16.57], [-1.23, 3.56, 6.56], [-0.0, 2.85, 8.56], [-1.23, 3.56, 10.56], [-0.0, 2.85, 12.56], [-1.23, 3.56, 14.57], [-0.0, 2.85, 16.57], [-2.15, 3.66, 27.04], [-2.78, 1.56, 26.83], [-1.34, 0.58, 25.39], [-1.94, 2.72, 25.06], [-2.67, 1.21, 23.65], [-3.26, 3.36, 23.36], [-1.85, 2.4, 21.94], [-2.44, 0.27, 21.67], [-3.16, 3.05, 20.21], [-1.63, 1.43, 19.98], [-2.37, -0.03, 18.38], [-3.11, 2.02, 18.29], [-4.31, 3.12, 27.04], [-4.93, 1.03, 26.83], [-3.5, 0.05, 25.39], [-4.09, 2.19, 25.06], [-4.83, 0.68, 23.65], [-5.42, 2.83, 23.36], [-4.01, 1.87, 21.94], [-4.6, -0.25, 21.66], [-5.33, 2.56, 20.2], [-3.8, 0.92, 19.98], [-4.49, -0.47, 18.43], [-5.19, 1.58, 18.25], [-6.47, 2.59, 27.04], [-7.09, 0.49, 26.83], [-5.66, -0.49, 25.39], [-6.25, 1.65, 25.06], [-6.99, 0.15, 23.65], [-7.58, 2.3, 23.36], [-6.16, 1.35, 21.93], [-6.76, -0.77, 21.66], [-7.5, 2.03, 20.21], [-5.96, 0.43, 19.96], [-6.61, -0.96, 18.43], [-7.36, 1.11, 18.25], [-8.63, 2.05, 27.04], [-0.62, 2.09, 26.83], [-7.82, -1.02, 25.39], [-8.41, 1.12, 25.06], [-0.51, 1.75, 23.65], [-1.1, 3.9, 23.36], [-8.32, 0.81, 21.94], [-0.28, 0.82, 21.66], [-1.02, 3.58, 20.23], [-8.12, -0.1, 19.95], [-0.17, 0.51, 18.43], [-1.0, 2.55, 18.28]], "relaxed_positions_A": [[-7.4, 1.42, 6.56], [-6.17, 0.71, 8.56], [-7.4, 1.42, 10.56], [-6.16, 0.7, 12.51], [-7.37, 1.4, 14.55], [-6.15, 0.62, 16.52], [-4.93, 1.42, 6.56], [-3.7, 0.71, 8.56], [-4.93, 1.42, 10.56], [-3.7, 0.71, 12.52], [-4.93, 1.41, 14.59], [-3.72, 0.72, 16.6], [-6.17, -0.71, 6.56], [-4.93, 2.85, 8.56], [-6.17, -0.71, 10.56], [-4.93, 2.84, 12.52], [-6.18, -0.74, 14.56], [-4.95, 2.81, 16.52], [-2.47, 1.42, 6.56], [-1.23, 0.71, 8.56], [-2.47, 1.42, 10.56], [-1.24, 0.71, 12.51], [-2.48, 1.44, 14.6], [-1.27, 0.79, 16.6], [-3.7, -0.71, 6.56], [-2.47, 2.85, 8.56], [-3.7, -0.71, 10.56], [-2.47, 2.85, 12.53], [-3.72, -0.7, 14.58], [-2.45, 2.94, 16.5], [0.0, 1.42, 6.56], [-7.4, -1.42, 8.56], [0.0, 1.42, 10.56], [-7.41, -1.43, 12.51], [-0.01, 1.41, 14.57], [-7.44, -1.49, 16.51], [-1.23, 3.56, 6.56], [0.0, 2.85, 8.56], [-1.23, 3.56, 10.56], [-0.0, 2.84, 12.52], [-1.23, 3.58, 14.56], [0.03, 2.86, 16.45], [-2.15, 3.66, 27.11], [-2.78, 1.56, 26.9], [-1.34, 0.58, 25.46], [-1.94, 2.72, 25.14], [-2.68, 1.21, 23.72], [-3.27, 3.36, 23.44], [-1.85, 2.4, 22.01], [-2.43, 0.28, 21.72], [-3.15, 3.06, 20.27], [-1.62, 1.42, 20.02], [-2.37, -0.03, 18.47], [-3.08, 2.04, 18.33], [-4.31, 3.12, 27.11], [-4.94, 1.03, 26.9], [-3.5, 0.05, 25.46], [-4.1, 2.19, 25.14], [-4.83, 0.68, 23.72], [-5.42, 2.83, 23.44], [-4.0, 1.88, 22.01], [-4.59, -0.24, 21.73], [-5.31, 2.57, 20.26], [-3.8, 0.91, 20.01], [-4.51, -0.48, 18.48], [-5.19, 1.58, 18.33], [-6.47, 2.59, 27.11], [-7.09, 0.49, 26.9], [-5.66, -0.49, 25.46], [-6.25, 1.65, 25.14], [-6.99, 0.15, 23.72], [-7.58, 2.3, 23.44], [-6.16, 1.36, 22.0], [-6.75, -0.76, 21.72], [-7.49, 2.04, 20.27], [-5.96, 0.43, 20.01], [-6.62, -0.98, 18.49], [-7.35, 1.1, 18.31], [-8.63, 2.05, 27.11], [-0.62, 2.09, 26.9], [-7.82, -1.02, 25.46], [-8.41, 1.12, 25.14], [-0.52, 1.75, 23.72], [-1.11, 3.9, 23.44], [-8.32, 0.82, 22.01], [-0.27, 0.83, 21.72], [-1.01, 3.58, 20.29], [-8.11, -0.1, 20.0], [-0.16, 0.51, 18.5], [-0.96, 2.57, 18.31]], "largest_force_eV_per_A": 0.023}, "run_times": ["structure search with the learned potential PET-MAD and D3 (90 atoms): 64 s on 16 vCPUs (Intel Xeon).", "r²SCAN+rVV10 relaxation of a slab in our DFT code, 3 runs (42 to 90 atoms): 32 to 332 s each on 16 vCPUs (AMD EPYC, Intel Xeon).", "r²SCAN+rVV10 single point of a slab in our DFT code, 3 runs (42 to 90 atoms): 71 to 360 s each on 16 vCPUs (AMD EPYC, Intel Xeon)."]}